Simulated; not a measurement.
{"formula": "LaGaSe2", "space_group": "Pm", "property": "large polarons", "method": {"name": "r²SCAN+rVV10, by Fröhlich's model and Feynman's solution of it, from the band masses, the Born charges and the vibrations at Γ, with the response to a field in r²SCAN", "program": "dft", "known_error": "In our tests on six simple semiconductors and halides, the electrons' coupling lay within 20% of the value that follows from measurements in five (listed by Devreese, arXiv:cond-mat/0004497) and was half of it in CuCl (whose measured phonon we took from memory), and holes, edges of d or f bands and compounds of Pb, Bi or Po weren't tested."}, "notes": ["Spin–orbit coupling is left out. Where an edge is made of the levels of Se, other than s levels, it can change that carrier's mass severalfold, and the other values change with the mass.", "Masses are in electron masses, at the polar phonons' energy from each band edge, and α is the Fröhlich coupling. The model leaves out short-range forces, which can trap a carrier whatever its α.", "Here k is in the reciprocal vectors of the cell that is given."], "caution": "Some of these results are doubtful; see the notes after them.", "values": {"electron_frohlich_coupling": 0.644, "electron_polaron_binding_meV": 15, "electron_polaron_mass_m_e": 0.54, "hole_frohlich_coupling": 0.575, "hole_polaron_binding_meV": 14, "hole_polaron_mass_m_e": 0.43, "mean_longitudinal_polar_phonon_meV": 23}, "structure": {"cell": {"a": 4.212, "b": 4.24, "c": 5.866, "beta": 110.11}, "sites": [["La", "1a", 0, 0, 0], ["Ga", "1b", 0.3267, 0.5, 0.4151], ["Se", "1a", 0.7149, 0, 0.4231], ["Se", "1b", 0.4369, 0.5, 0.8574]], "relaxed_in": "r²SCAN+rVV10", "starting_structure": "a calculated one from the Alexandria database"}, "ground_state": {"method": "r²SCAN+rVV10", "program": "dft", "energy_above_hull_meV_per_atom": 28, "magnetic_order": "none"}, "notes_on_the_results": {"notes": ["ε∞ is 11.68 and ε₀ is 20.9, and 1/ε∞ − 1/ε₀, as a mean over directions, is 0.0375. The longitudinal polar modes that screen most lie between 20 and 29 meV.", "Electrons, at a point near k = (0.01, 0, 0.35): the conductivity mass is 0.48, and α uses ⟨√m⟩² = 0.50. Summed over the polar modes, α is 0.64, and with a mean phonon of 23 meV the length √(ħ/2mω) is 18.0 Å. The polaron is bound by 15.2 meV, and its mass is 0.54. At 0.16 Å⁻¹ from this edge the band is still within 0.04 eV of it, where even the heaviest fitted mass would put it 0.12 eV away. So the band is flatter along that way than the model takes it to be, or has another valley there, and these carriers' values are rough.", "Holes, at the zone-boundary point k = (0, 0.5, 0.5): the conductivity mass is 0.39, and α uses ⟨√m⟩² = 0.40. Summed over the polar modes, α is 0.57, and with a mean phonon of 23 meV the length √(ħ/2mω) is 20.1 Å. The polaron is bound by 13.5 meV, and its mass is 0.43.", "With so narrow a calculated gap, ε∞ and a light band's mass can be far off, and the polarons' values with them.", "The remaining notes are on the crystal's structure and ground state.", "At its size, the gap in r²SCAN+rVV10 is typically 20 to 40% too narrow, by our tests, and can be under half the real one."]}, "run_times": {"this_property": ["r²SCAN+rVV10 finite-difference Γ-point phonons with their ground state (4 atoms, 216 k-points): 2.0 min on 4 vCPUs (Intel Xeon).", "r²SCAN DFPT permittivity and Born charges with their ground state (4 atoms, 216 k-points, further k-points of its own for the field's response): 49 s on 4 vCPUs (AMD EPYC 9R45).", "r²SCAN+rVV10 single point with band energies, 3 runs (4 atoms, 216 k-points): from 4 s (bands at 1 k-point) to 8 s (bands at 197 k-points) on 4 vCPUs (AMD EPYC), summing to 18 s.", "Together these used 12 vCPU-minutes."]}}